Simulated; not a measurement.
{"formula": "Ge3TeSe2", "space_group": "P3m1", "property": "point defect", "of": {"defect": "Se on Ge's site", "site": ["Ge", "1b", "1/3", "2/3", 0.323]}, "method": {"name": "r²SCAN+rVV10 supercell at one k-point, searched from several starting structures in PBEsol, corrected for its size, and set against HSE06's band edges", "program": "VASP 6.6.1, with our DFT code for the band edges and the permittivity, and pydefect 0.10.1 for the correction"}, "notes": ["Charges from +2 to −2 were calculated, in a supercell of 54 atoms whose images lie 12.0 Å apart. There, at one mean-value k-point, away from Γ, VASP relaxed 23 defect structures with PBEsol, and then, with r²SCAN+rVV10, the best at each charge that the defect held. A relaxation stops, often at its first step in the second functional, once it is predicted to gain under 4 meV more in the first or 8 meV in the second, and that gain is counted. One that runs out of steps may have up to 50 meV left. The size correction (after Kumagai and Oba) uses a static permittivity of 35 to 99 by axis. Of three sites it is on the one that is lowest at a charge of +2, by 0.28 and 0.36 eV in PBEsol. Its other charges were started only there, and on another site its levels may differ.", "Only the nearest neighbours are listed, so longer bonds may be left out.", "The remaining notes are on the crystal's structure and ground state.", "Without spin–orbit coupling, a narrow gap in r²SCAN+rVV10 of a compound of Sb, Te, Hg or Tl can be too wide as well as too narrow.", "With spin–orbit coupling a gap in r²SCAN+rVV10 is usually too narrow, so it needn't be nearer the real one than the gap without."], "caution": "Some of these results are doubtful; see the notes after them.", "values": {"host_band_gap_eV": 0.69, "stable_charges": [0, -2], "further_charges_may_be_stable": true, "transition_levels": [{"charges": "0/-2", "above_valence_band_eV": 0.14, "below_conduction_band_eV": 0.55}], "formation_energy_with_fermi_level_at_valence_band_top_eV": {"0": 1.28, "-2": 1.57}, "formation_energy_with_fermi_level_in_mid_gap_eV": 0.87, "growth_for_these_energies": {"favours_the_defect": "most", "chemical_potentials_from_elements_at_0_K_eV": {"Se": -0.42, "Ge": -0.07}, "in_equilibrium_with": ["the phases into which the crystal would decompose, in its place", "solid GeSe from Alexandria", "solid GeSe₂ from the Materials Project"]}, "opposite_growth": {"chemical_potentials_from_elements_at_0_K_eV": {"Se": -0.48, "Ge": 0.0}, "in_equilibrium_with": ["the phases into which the crystal would decompose, in its place", "elemental Ge", "solid GeSe from Alexandria"], "adds_to_formation_energy_eV": 0.13}}, "structure": {"cell": {"a": 4.007, "c": 10.456}, "sites": [["Ge", "1a", 0, 0, 0], ["Ge", "1b", "1/3", "2/3", 0.323], ["Ge", "1c", "2/3", "1/3", 0.6801], ["Te", "1a", 0, 0, 0.4702], ["Se", "1b", "1/3", "2/3", 0.8038], ["Se", "1c", "2/3", "1/3", 0.1246]], "relaxed_in": "r²SCAN+rVV10", "starting_structure": "a calculated one from the Open Quantum Materials Database"}, "ground_state": {"method": "r²SCAN+rVV10", "program": "our DFT code", "energy_above_hull_meV_per_atom": 55, "magnetic_order": "none"}, "notes_on_the_results": {"notes": ["Aligned by the mean electrostatic potential, HSE06's valence-band top lies 0.06 eV below r²SCAN+rVV10's, and its conduction-band bottom 0.09 eV above r²SCAN+rVV10's, whose gap is 0.54 eV with the supercell's settings. These values leave out spin–orbit coupling, which narrows the ground state's gap by 0.12 eV. Unless it is said below, a deep level stays put while those edges move, so its depth changes by that edge's shift.", "The level (0/−2) takes more than one electron at once (negative U), and there the charge −1 lies 0.14 eV higher by a hydrogen-like estimate.", "At a charge of 0, it has 2 Te at 2.60 to 2.63 Å and 1 Se at 3.20 Å, where Ge had 3 Te at 2.78 Å and 3 Se at 3.11 Å (of which 1 Te is now 3.37 Å away and 2 Se are now 3.37 Å away), and lies 0.5 Å off the site. At a charge of −2, it has 1 Se at 2.37 Å, 2 Ge at 2.61 to 2.74 Å and 1 Te at 3.00 Å, where Ge had 3 Te at 2.78 Å and 3 Se at 3.11 Å (of which 2 Te are now 3.41 to 4.28 Å away and 2 Se are now 3.54 to 3.79 Å away), and lies 1.7 Å off the site, and one Se atom has moved 0.7 Å away from the defect's site.", "These energies put the crystal 55 meV per atom above its competing phases of other formulas, so it is taken as level with them, which narrows the chemical potentials' range or fixes them.", "These further numbers aren't settled. States at a charge of +2 and +1 aren't counted, since a carrier is too loosely held for this method to be trusted on its energy. If they are counted, then by r²SCAN+rVV10's own states, at +2, +1, 0, −1 and −2, (+2/+1) lies 0.07 eV above the valence-band top, and (+1/0) lies 0.09 eV above the valence-band top. A carrier in a wide orbital is counted from its band edge there, and moves with it from r²SCAN to HSE06. The energy of so spread a hole depends on the cell. At its one k-point, the perfect crystal's highest filled level lies 0.12 eV below the valence-band top.", "A separate search, for the crystal's doping limits, found this defect lower, with a formation energy at the valence-band top of 1.13 eV at a charge of +2, though perhaps on another site. So a stable charge or a level may be missing or wrong here. By a count of its electrons it could be a donor, but no run at a positive charge gave a state that is counted. r²SCAN's valence band lies above HSE06's, and may cover a donor level. So any level near that band may be wrong, and a positive charge may be stable.", "No growth is in equilibrium with so unstable a crystal. Its own atoms' chemical potentials are on average 0.06 eV higher than those that are used, and one element's may be many times that, which would shift the formation energies, but not the levels."], "on_the_method": {"known_error": "This sort of defect wasn't checked systematically, but donors' levels deeper than 0.1 eV were 0.4 eV from measured ones on average, and anion vacancies' 0.6 eV; formation energies were 0.5 eV off for Schottky and Frenkel pairs, nearly all in halides, and a like calculation of neutral oxygen vacancies was 0.8 eV off."}}, "run_times": {"this_property": ["Our DFT code, r²SCAN single point, 2 runs (6 atoms): 5 s (72 k-points) and 8 s (243 k-points) on 4 vCPUs.", "Our DFT code, r²SCAN single point with band energies (6 atoms, 192 k-points, bands at 124 k-points): 11 s on 16 vCPUs (Intel Xeon).", "Our DFT code, r²SCAN single point with band energies, 2 runs (6 atoms, 192 k-points): 6 s (bands at 15 k-points) and 14 s (bands at 39 k-points) on 4 vCPUs.", "Our DFT code, HSE06 single point with band energies, 2 runs (6 atoms, 144 k-points): 58 s (bands at 1 k-point) and 1.9 min (bands at 5 k-points) on 16 vCPUs.", "Our DFT code, r²SCAN single point with band energies (6 atoms, 144 k-points, bands at 4 k-points): 9 s on 4 vCPUs (Intel Xeon Platinum 8488C).", "Our DFT code, r²SCAN DFPT Γ-point phonons, permittivity and Born charges with their ground state (6 atoms, 243 k-points, 1,125-point k-mesh for the density and further k-points of its own for the field's response): 12 min on 4 vCPUs (Intel Xeon Platinum 8488C).", "pydefect, finite-size charge corrections, 20 runs: 2 to 3 s each on 4 vCPUs, summing to 47 s.", "Its runs, timed or not, include those on the perfect crystal, and any on an element, but not those behind its hull of competing phases."]}}